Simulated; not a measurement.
{"material": "P-6m2 MoP(10-11) on P6/mmm MgB₂(10-11)", "family": "joints between two conductors", "design": {"substrate": "MgB2", "film": "MoP", "fit": 1}, "method": "One abrupt interface between two stoichiometric slabs in vacuum, at 0 K, with the film strained to the substrate. Indices are on the axes of each space group's standard setting. Each crystal was relaxed beforehand in r²SCAN+rVV10 in VASP. The learned potential PET-MAD ranked its faces and endings, and with D3 chose the arrangement, and but for magnetic metals and some other magnets set the film's thinning and inner displacements and each slab's far face, which DFT holds as they are. r²SCAN+rVV10 in our DFT code (PAW, 480 eV, dipole correction) relaxed up to 6 Å on each side of the interface, and the same atoms of each slab alone, for up to three pairs of endings. The values are those of the pair with the highest work of separation less the cost of its two cuts, which is the potential's less what the bare slabs gain in DFT.", "check_against_measurements": {"summary": "The works were compared with published values for 30 pairs. The 6 pairs of solid elements, whose values rest on estimated surface energies, were 0.27 J/m² off (root mean square), but the 24 of a metal on a carbide, nitride or boride, mostly measured as liquid drops and then raised by 28% (the median by which the solid metals' calculated surface energies exceed their liquids' measured surface tensions), were 1.3 J/m² too high on average, and their differences hardly beat predicting none (1.15 against 1.26 J/m²). The work functions of 41 faces, nearly all of elements, were 0.31 eV off, and 0.11 eV too low on average. Works between other compounds, and the distance, are unchecked. About a fifth of the library was added after this comparison: most of its magnets, ordered alloys and semimetals, every crystal of over 24 atoms, and those with Pr, Nd or a noble gas.", "properties": {"work of separation": {"bar": "missed, with an error in a change of 1.18 J/m², against a bar of 0.45 and 1.44 for predicting no change", "least_change_taken_as_resolved": "1.45 J/m²"}, "contact potential": {"bar": "missed, with an error in a change of 0.41 eV, against a bar of 0.30 and 0.82 for predicting no change", "least_change_taken_as_resolved": "0.45 eV"}}}, "warnings": ["Nothing tests how far the two crystals would react in time, or whether this interface could be grown. Other faces, endings or oxygen contents can give very different values."], "substrate": {"formula": "MgB2", "space_group": "P6/mmm", "lattice_lengths_A": [3.068, 3.068, 3.491], "face": "(10-11)", "cells_in_the_ending": 1, "outer_planes_before_relaxing": "B, Mg at 0.4 Å, B at 0.7 Å, B at 2.1 Å", "on_the_relaxed_bare_face": "each element's outermost atom lies at a depth of 0.0 Å for B and 0.2 Å for Mg", "bare_work_function_eV": 3.61}, "film": {"formula": "MoP", "space_group": "P-6m2", "lattice_lengths_A": [3.229, 3.229, 3.18], "face": "(10-11)", "cells_in_the_ending": 1, "outer_planes_before_relaxing": "Mo, P at 0.4 Å, Mo at 2.1 Å, P at 2.5 Å", "on_the_relaxed_bare_face": "each element's outermost atom lies at a depth of 0.0 Å for P and 0.1 Å for Mo", "note": "The lattice lengths are the unstrained crystal's, and the bare levels the strained film's.", "bare_work_function_eV": 4.56}, "fit": "2 cells of MoP(10-11) on 2 of MgB₂(10-11), with [2-1-1-3] along [2-1-1-3], in 26.9 Å² and 60 atoms; the film is strained by +3.2% and −4.7% in the plane and +0.7% along its normal", "values": {"work_of_separation_J_per_m2": 3.04, "shortest_distance_across_A": 2.11, "contact_potential_eV": 0.95}, "standard_errors": {}, "definitions": {"work_of_separation_J_per_m2": "The energy to part the interface into two relaxed slabs, with the film still strained.", "shortest_distance_across_A": "The shortest distance between an atom of the substrate and one of the film.", "contact_potential_eV": "The film's work function less the substrate's, on the bare faces that join."}, "search": ["the learned potential PET-MAD, with D3's dispersion, relaxed 32 placings, and has a work of separation of 3.52 J/m² for this one", "MgB₂ ends, before relaxing and in one cell of its face, in B, Mg at 0.4 Å, B at 0.7 Å, B at 2.1 Å", "MoP ends, before relaxing and in one cell of its face, in Mo, P at 0.4 Å, Mo at 2.1 Å, P at 2.5 Å"], "other_endings": [], "bonding": "shortest distance across 2.11 Å (P–B, the film's atom first); contacts within 1.17 times their covalent radii and 0.7 Å of both atoms' shortest: P–B 3.7 per nm² at 2.11 Å, Mo–B 14.9 per nm² at 2.29–2.65 Å, P–Mg 7.4 per nm² at 2.65–2.77 Å, Mo–Mg 7.4 per nm² at 2.80–2.93 Å", "structure": {"cell_A": [[1.534, 4.387, 0.0], [-6.135, 0.0, 0.0], [0.0, 0.0, 38.4]], "symbols": "B Mg B B Mg B B Mg B B Mg B B Mg B B Mg B B Mg B B Mg B B Mg B B Mg B B Mg B B Mg B P Mo P Mo P Mo P Mo P Mo P Mo P Mo P Mo P Mo P Mo P Mo P Mo", "substrate_atoms": 36, "positions_from_the_learned_potential_A": [[-3.07, 2.81, 7.37], [-1.54, 0.82, 7.5], [-1.53, 3.26, 7.71], [-1.53, 4.34, 9.29], [-3.07, 2.36, 9.73], [-1.53, 0.42, 9.97], [-1.53, 1.48, 11.4], [-1.54, 3.95, 11.76], [-3.07, 2.02, 12.09], [-3.07, 3.1, 13.5], [-1.53, 1.17, 13.83], [-1.54, 3.64, 14.18], [-3.07, 0.34, 15.56], [-3.08, 2.79, 15.93], [-1.53, 0.89, 16.26], [-1.53, 1.93, 17.64], [-3.06, 0.01, 17.93], [-3.05, 2.37, 18.35], [0.0, 2.81, 7.37], [-4.61, 0.82, 7.5], [-4.6, 3.26, 7.71], [-4.6, 4.34, 9.29], [-0.0, 2.36, 9.73], [-4.6, 0.42, 9.97], [-4.6, 1.48, 11.4], [-4.6, 3.95, 11.76], [0.0, 2.02, 12.09], [-0.0, 3.1, 13.5], [-4.6, 1.17, 13.84], [-4.6, 3.64, 14.2], [0.01, 0.34, 15.58], [0.01, 2.79, 15.92], [-4.61, 0.88, 16.27], [-4.6, 1.92, 17.74], [1.5, 4.37, 18.04], [-0.01, 2.41, 18.45], [-1.41, 2.77, 31.03], [-2.89, 0.81, 30.52], [-3.65, 2.41, 28.87], [-1.31, 2.74, 28.52], [-2.09, 4.28, 26.77], [-3.6, 2.4, 26.41], [-2.08, 1.78, 24.65], [-2.06, 4.28, 24.34], [-4.35, 1.46, 22.53], [-2.03, 1.77, 22.23], [-2.76, 3.43, 20.13], [-4.36, 1.55, 20.11], [-5.25, 0.57, 31.03], [0.95, 3.01, 30.52], [-1.35, 0.21, 28.87], [-5.15, 0.54, 28.52], [0.21, 2.09, 26.77], [-1.3, 0.21, 26.41], [-4.38, 3.96, 24.64], [0.26, 2.06, 24.33], [-0.51, 3.66, 22.65], [-4.31, 3.94, 22.19], [-0.55, 1.2, 20.34], [-0.39, 3.66, 20.36]], "relaxed_positions_A": [[-3.07, 2.81, 7.37], [-1.54, 0.82, 7.5], [-1.53, 3.26, 7.71], [-1.53, 4.34, 9.29], [-3.07, 2.36, 9.73], [-1.53, 0.42, 9.97], [-1.53, 1.48, 11.4], [-1.54, 3.95, 11.76], [-3.07, 2.02, 12.09], [-3.07, 3.1, 13.5], [-1.53, 1.17, 13.86], [-1.53, 3.64, 14.22], [-3.08, 0.32, 15.61], [-3.07, 2.78, 15.97], [-1.52, 0.87, 16.33], [-1.54, 1.9, 17.73], [-3.05, -0.01, 18.0], [-3.06, 2.33, 18.44], [0.0, 2.81, 7.37], [-4.61, 0.82, 7.5], [-4.6, 3.26, 7.71], [-4.6, 4.34, 9.29], [-0.0, 2.36, 9.73], [-4.6, 0.42, 9.97], [-4.6, 1.48, 11.4], [-4.6, 3.95, 11.76], [0.0, 2.02, 12.09], [0.0, 3.1, 13.5], [-4.6, 1.18, 13.86], [-4.6, 3.65, 14.22], [0.0, 0.31, 15.63], [0.01, 2.77, 15.96], [-4.6, 0.84, 16.35], [-4.6, 1.88, 17.8], [1.51, 4.35, 18.12], [0.0, 2.4, 18.53], [-1.39, 2.82, 31.15], [-2.86, 0.86, 30.65], [-3.62, 2.46, 29.0], [-1.29, 2.79, 28.65], [-2.07, 4.34, 26.9], [-3.57, 2.45, 26.54], [-2.07, 1.81, 24.77], [-2.04, 4.3, 24.46], [-4.35, 1.43, 22.65], [-2.02, 1.74, 22.33], [-2.76, 3.37, 20.26], [-4.32, 1.44, 20.21], [-5.22, 0.62, 31.15], [0.97, 3.06, 30.65], [-1.32, 0.26, 29.0], [-5.12, 0.59, 28.65], [0.23, 2.14, 26.9], [-1.27, 0.26, 26.54], [-4.38, 3.98, 24.76], [0.28, 2.07, 24.44], [-0.51, 3.65, 22.76], [-4.3, 3.9, 22.3], [-0.52, 1.16, 20.44], [-0.38, 3.62, 20.43]], "largest_force_eV_per_A": 0.046}, "run_times": ["structure search with the learned potential PET-MAD and D3 (60 atoms): 88 s on 16 vCPUs (AMD EPYC).", "r²SCAN+rVV10 relaxation of a slab in our DFT code, 3 runs (24 to 60 atoms): 56 to 199 s each on 16 vCPUs (Intel Xeon).", "r²SCAN+rVV10 single point of a slab in our DFT code, 3 runs (24 to 60 atoms): 28 to 48 s each on 16 vCPUs (AMD EPYC, Intel Xeon)."]}